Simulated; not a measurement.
{"formula": "Sc6PTe3S2", "space_group": "C2/m", "property": "plasma frequency and Fermi velocity", "method": {"name": "r²SCAN", "program": "The DFT code and BoltzTraP2 26.3.1", "known_error": "In our tests on 28 metals, its plasma frequencies missed the measured ones by 13% in the median and were mostly too high, most of all in the magnets Fe and FeSn, at 1.7 and 2.6 times the measured."}, "notes": ["BoltzTraP2 interpolated the bands from 1686 irreducible k-points. The sums over the Fermi surface are at 300 K, without spin–orbit coupling. The plasma frequency is Drude's, unscreened. All electrons are taken to have one mean free path λ, which isn't calculated. Correlations that make electrons heavier are left out."], "structure": {"cell": {"a": 6.727, "b": 11.638, "c": 6.969, "beta": 108.75}, "sites": [["Sc", "4i", 0.26, 0, 0.7981], ["Sc", "8j", 0.2307, 0.1639, 0.2011], ["P", "2a", 0, 0, 0], ["Te", "2d", 0, 0.5, 0.5], ["Te", "4h", 0, 0.168, 0.5], ["S", "4g", 0, 0.3336, 0]], "relaxed_in": "r²SCAN", "starting_structure": "a calculated one from the Alexandria database"}, "values": {"plasma_frequency_eV": 2.75, "rms_fermi_velocity_1e5_m_per_s": 3.91, "resistivity_times_mean_free_path_1e-16_ohm_m2": 26.8, "lowest_plasma_frequency_eV": 1.5, "highest_plasma_frequency_eV": 3.26, "resistivity_times_mean_free_path_along_best_axis_1e-16_ohm_m2": 19.6, "resistivity_times_mean_free_path_along_worst_axis_1e-16_ohm_m2": 78.1}, "ground_state": {"method": "r²SCAN", "program": "dft", "energy_above_hull_meV_per_atom": 38, "magnetic_order": "none"}, "notes_on_the_results": {"notes": ["The plasma frequency is 3.26 eV along b, 3.14 at 4° from a and 1.50 at 4° from the normal to the ab plane, with a root mean square of 2.75. On their own k-mesh, these sums have 0.41 states per eV and atom at the Fermi level.", "The resistivity times λ is 19.6 × 10⁻¹⁶ Ω m² along b, 20.8 at 2° from a and 78.1 at 2° from the normal to the ab plane, with a harmonic mean of 26.8."]}, "run_times": {"this_property": ["r²SCAN single point with band energies, 7 runs (12 atoms, 192 k-points): from 9 s (bands at 86 k-points) to 61 s (bands at 1,686 k-points) on 16 vCPUs (AMD EPYC), summing to 3.3 min.", "BoltzTraP2, band interpolation and Boltzmann transport, 4 runs (12 atoms, 5 bands): from 2 s (86 irreducible k-points) to 13 s (1,686 irreducible k-points) on 4 vCPUs (AMD EPYC), summing to 21 s.", "Together these used 54 vCPU-minutes."]}}